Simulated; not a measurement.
{"formula": "Cu2FeIrO4", "space_group": "P-3m1", "property": "effective masses", "method": {"name": "r²SCAN+U without spin–orbit coupling or phonons, as the bare bands' conductivity masses, averaged over each edge's carriers at 300 K", "program": "The DFT code and BoltzTraP2 26.3.1"}, "notes": ["A carrier's mass is the harmonic mean over directions.", "The distance to the next band is the least at one k-point, among the states within 0.1 eV of the edge.", "The masses are averaged over magnetic domains.", "Spin–orbit coupling on its heavy atoms can change the masses markedly.", "The moments are held in their order, which a real crystal may have lost at 300 K. Another order, even of nearly the same energy, can halve or double a heavy mass.", "Values are capped at 50 mₑ. A heavier mass is only rough, and the interpolation's noise can make it far too light.", "The magnetic cell is 4 times as large as the crystal's primitive cell. That folds the bands, so the next band can be the same one, brought from another wavevector.", "These masses can depend strongly on the U, and with the same U two codes differed by a quarter in one of our tests. Real carriers in such a crystal may hop as small polarons, which are left out.", "The remaining notes are on the crystal's structure and ground state.", "r²SCAN binds monovalent Cu in oxides too weakly against divalent Cu and the metal, by about 0.1 eV for each Cu atom in our test against measurement. So it makes Cu₂O unstable against CuO and Cu, though the real one is stable.", "In our tests on oxides, the gap in r²SCAN with a U missed measured ones by 0.5 eV on average, and was about as often too wide as too narrow.", "With spin–orbit coupling a gap in r²SCAN+U is usually too narrow, so it needn't be nearer the real one than the gap without.", "r²SCAN+U can choose the wrong magnetic order, or give one to a crystal that really has none."], "caution": "Some of these results are doubtful; see the notes after them.", "structure": {"cell": {"a": 3.12, "c": 11.278}, "sites": [["Cu", "2d", "1/3", "2/3", 0.2493], ["Fe", "1a", 0, 0, 0], ["Ir", "1b", 0, 0, 0.5], ["O", "2d", "1/3", "2/3", 0.0878], ["O", "2d", "1/3", "2/3", 0.4124]], "relaxed_in": "r²SCAN+U (U = 2.5 eV on Fe)", "starting_structure": "a calculated one from the Open Quantum Materials Database"}, "values": {"electron_mass_mₑ": 19, "electron_masses_by_direction_mₑ": {"in the ab plane": 13, "along c": "over 50"}, "electron_density_of_states_mass_mₑ": 18, "effective_density_of_conduction_states_at_300_K_per_cm3": 2e+21, "distance_to_the_next_conduction_band_of_its_spin_eV": 0.0, "hole_mass_mₑ": 3.2, "hole_masses_by_direction_mₑ": {"in the ab plane": 2.3, "along c": 18}, "hole_density_of_states_mass_mₑ": 6.9, "effective_density_of_valence_states_at_300_K_per_cm3": 4.6e+20, "distance_to_the_next_valence_band_of_its_spin_eV": 0.01}, "ground_state": {"method": "r²SCAN+U", "program": "dft", "energy_above_hull_meV_per_atom": 114, "magnetic_order": "antiferromagnetic"}, "notes_on_the_results": {"notes": ["Electrons: 13.4 mₑ in the ab plane and 210 along c, with a harmonic mean of 19.4. Their density-of-states mass, with all bands and valleys, is 18.5 mₑ. At the edge's own wavevector, the next band of its spin lies 0.12 eV higher. Among the states within 0.1 eV of the edge, that vertical distance falls to zero.", "The gap of these bands, 0.75 eV, is well under HSE06's, 1.57, but HSE06 can overstate the gaps of such compounds, so either may be the nearer.", "A check of the slopes at some points suggests that the interpolation makes the electrons about 11% too heavy.", "The remaining notes are on the crystal's structure and ground state.", "In its magnetic order, a distortion shifts atoms by up to 0.01 Å, which is averaged out in the structure that is given.", "The ground state's band edges weren't searched for again with spin–orbit coupling, so its gap with that may be too wide."], "on_the_method": {"known_error": "We have no test on magnets or on bands as narrow as its electrons' and holes', whose masses depend strongly on the functional and the U, and whose real carriers often hop as small polarons."}}, "run_times": {"this_property": ["r²SCAN+U single point with band energies, 9 runs (32 atoms, 144 k-points, spin-polarised): from 50 s (bands at 2 k-points) to 3.4 min (bands at 290 k-points) on 16 vCPUs, summing to 20 min.", "BoltzTraP2, band interpolation and Boltzmann transport (32 atoms, 26 bands, 778 irreducible k-points): 59 s on 4 vCPUs (AMD EPYC).", "Together these used 5.3 vCPU-hours."]}}